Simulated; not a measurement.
{"formula": "CuZnF6", "space_group": "P-31c", "property": "magnetocrystalline anisotropy and orbital moments", "method": {"name": "r²SCAN with spin–orbit coupling, by second variation with a local stand-in for r²SCAN's exchange–correlation kernel in the spins' response", "program": "dft", "known_error": "On 20 ferromagnetic metals in our tests, given their measured structures and orders, it had the measured easy direction for 15 and the anisotropy constant within a factor of two for 10, but another order can reverse its sign."}, "notes": ["These values belong to the calculated collinear order, which may well not be the real one, and another order would have others.", "The finest k-mesh has 2,560 points, with 105 empty bands and a smearing of 0.1 eV.", "The remaining notes are on the crystal's structure and ground state.", "Without a U, r²SCAN can turn an insulating oxide or halide with moments into a metal.", "r²SCAN can give a metal moments that are too large, or that the real one lacks, and can choose the wrong order."], "caution": "The crystal's structure or ground state is in some doubt; see the notes after the results.", "values": {"anisotropy_constant_MJ_per_m3": null}, "structure": {"cell": {"a": 4.795, "c": 8.943}, "sites": [["Cu", "2b", 0, 0, 0], ["Zn", "2c", "1/3", "2/3", 0.25], ["F", "12i", 0.0215, 0.3232, 0.1195]], "relaxed_in": "r²SCAN", "starting_structure": "a calculated one from the Alexandria database"}, "ground_state": {"method": "r²SCAN", "program": "dft", "energy_above_hull_meV_per_atom": 45, "magnetic_order": "ferromagnetic"}, "notes_on_the_results": {"notes": ["None of the figures below is given as a value, since it is an oxide or a halide that comes out as a metal, which is often false and then spoils the anisotropy.", "Spin–orbit coupling is added to the collinear state by second variation. In r²SCAN the spin moments within atomic spheres are Cu 0.81, Zn −0.10, F 0.04 μB. The net spin moment gives μ₀M = 0.13 T.", "The spins come out lying in the plane at right angles to c. Along c they cost 0.085 meV per magnetic atom more, so K = −0.153 MJ/m³, to within about 0.001 from the k-points and their smearing.", "Orbital moments within atomic spheres, in second variation, with the spins along c and then along [1 −1 0], and positive where parallel to the atom's spin: Cu 0.042 and 0.046; Zn 0.009 and 0.009 μB.", "The remaining notes are on the crystal's structure and ground state.", "Another structure of this formula, one from Alexandria in space group R-3, lies 11 meV per atom below the crystal.", "The Cu ions lie on a symmetry axis and, by a rough count from the net moment, may have their d level partly filled. Uniform strains that split it led to no clearly lower state, but no run started from a Jahn–Teller distortion that alternates from ion to ion. So r²SCAN could have missed a gap that needs such a distortion, or an order of the orbitals or charges."]}, "run_times": {"this_property": ["r²SCAN single point with force-theorem magnetic anisotropy, 2 runs (16 atoms, 320 k-points, spin-polarised): 40 s and 91 s (2,560-point k-mesh for the non-self-consistent bands) on 16 vCPUs (AMD EPYC).", "pymatgen, Ewald sums of magnetic dipoles: 1 s on 4 vCPUs (AMD EPYC).", "Together these used 35 vCPU-minutes."]}}